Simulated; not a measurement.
{"formula": "C8H10BaN2O7", "space_group": "C2/c", "property": "band gap under pressure", "method": {"name": "r²SCAN+rVV10, from cells of slightly less and more volume with the shape and atoms relaxed, at 0 K", "program": "dft", "known_error": "In our tests of r²SCAN on nine mostly stiff crystals without moments, the gap's dE/d ln V was on average 1.0 eV from the measured one and its dE/dP 7 meV per GPa, though a soft crystal's error per GPa can be many times that."}, "notes": ["The remaining notes are on the crystal's structure and ground state.", "The gap in r²SCAN+rVV10 is typically 20 to 30% too narrow, by our tests."], "caution": "Some of these results are doubtful; see the notes after them.", "values": {"gap_slope_with_pressure_meV_per_GPa": -53.2, "gap_slope_with_log_volume_eV": 1.7, "least_direct_gap_slope_with_log_volume_eV": 0.43, "hydrostatic_bulk_modulus_GPa": 32.0}, "structure": {"cell": {"a": 4.565, "b": 13.162, "c": 17.715, "beta": 94.51}, "sites": [["Ba", "4e", 0, 0.075, 0.25], ["C", "8f", 0.0655, 0.4313, 0.1448], ["C", "8f", 0.0865, 0.2077, 0.0594], ["C", "8f", 0.1207, 0.3718, 0.4161], ["C", "8f", 0.2033, 0.3555, 0.9816], ["O", "4e", 0, 0.7257, 0.25], ["O", "8f", 0.0484, 0.1673, 0.3906], ["O", "8f", 0.0433, 0.4873, 0.8334], ["O", "8f", 0.1877, 0.1036, 0.8319], ["N", "8f", 0.0529, 0.3054, 0.0402], ["H", "8f", 0.0429, 0.3856, 0.938], ["H", "8f", 0.07, 0.2265, 0.7897], ["H", "8f", 0.1737, 0.0797, 0.9934], ["H", "8f", 0.2355, 0.4261, 0.4542], ["H", "8f", 0.2158, 0.1721, 0.6115]], "relaxed_in": "r²SCAN+rVV10", "starting_structure": "a measured one from the Crystallography Open Database"}, "ground_state": {"method": "r²SCAN+rVV10", "program": "dft", "energy_above_hull_meV_per_atom": 149, "band_gap_eV": 4.23, "magnetic_order": "none"}, "notes_on_the_results": {"notes": ["With 2% less and more volume (steps of 0.02 in ln V), and the shape and atoms relaxed, the pressure changes by +0.68 and −0.60 GPa, which is a bulk modulus of 32.0 GPa. Each 1% of volume changes a by 0.30%, b by 0.50% and c by 0.19%, and the angles too.", "The r²SCAN+rVV10 gap changes by −34 meV when squeezed and by +34 meV when stretched, so dE/d ln V is 1.70 eV and dE/dP is −53.2 meV per GPa.", "The least direct gap changes by −9 meV when squeezed and by +8 meV when stretched, so its dE/d ln V is 0.43 eV and its dE/dP is −13.6 meV per GPa.", "A slope of under 1 eV in the volume is within the method's error, so even its sign is unsure."]}, "run_times": {"this_property": ["r²SCAN+rVV10 relaxation in a fixed cell, 9 runs (56 atoms, 90 k-points): from 31 s (3 steps) to 73 s (9 steps) on 16 vCPUs (AMD EPYC), summing to 7.7 min.", "r²SCAN+rVV10 single point with band energies, 3 runs (56 atoms, 20 k-points, bands at 34 k-points): 13 to 18 s each on 16 vCPUs (AMD EPYC), summing to 44 s.", "Together these used 2.3 vCPU-hours."]}}